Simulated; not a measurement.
{"formula": "TiFeRuSn", "space_group": "F-43m", "property": "effective masses", "method": {"name": "r²SCAN without spin–orbit coupling or phonons, as the bare bands' conductivity masses, averaged over each edge's carriers at 300 K", "program": "The DFT code and BoltzTraP2 26.3.1", "known_error": "We have no test on magnets or on bands as narrow as its electrons', whose masses depend strongly on the functional, and whose real carriers often hop as small polarons."}, "notes": ["The distance to the next band is the least at one k-point, among the states within 0.1 eV of the edge.", "The masses are averaged over magnetic domains.", "The moments are held in their order, which a real crystal may have lost at 300 K. Another order, even of nearly the same energy, can halve or double a heavy mass.", "The remaining notes are on the crystal's structure and ground state.", "r²SCAN puts the magnetic metals Cr, Fe and Co too low in energy beside many of their compounds, so one that has been made can seem unstable, most of all where that element is among its competing phases.", "r²SCAN can choose the wrong magnetic order, or give one to a crystal that really has none."], "caution": "Some of these results are doubtful; see the notes after them.", "structure": {"cell": {"a": 6.158}, "sites": [["Ti", "4a", 0, 0, 0], ["Fe", "4c", 0.25, 0.25, 0.25], ["Ru", "4d", 0.75, 0.75, 0.75], ["Sn", "4b", 0.5, 0.5, 0.5]], "relaxed_in": "r²SCAN", "starting_structure": "a calculated one from the Open Quantum Materials Database"}, "values": {"electron_mass_mₑ": 4.4, "electron_density_of_states_mass_mₑ": 14, "effective_density_of_conduction_states_at_300_K_per_cm3": 1.3e+21, "distance_to_the_next_conduction_band_of_its_spin_eV": 0.0, "hole_mass_mₑ": 0.37, "hole_density_of_states_mass_mₑ": 0.58, "effective_density_of_valence_states_at_300_K_per_cm3": 1.1e+19, "distance_to_the_next_valence_band_of_its_spin_eV": 0.0}, "ground_state": {"method": "r²SCAN", "program": "dft", "energy_above_hull_meV_per_atom": 83, "magnetic_order": "antiferromagnetic"}, "notes_on_the_results": {"notes": ["The real crystal may be a metal, without these band edges.", "The magnetic cell is twice as large as the crystal's primitive cell. That folds the bands, so the next band can be the same one, brought from another wavevector.", "The remaining notes are on the crystal's structure and ground state.", "Calculated moments can open a gap as narrow as this crystal's in one that is really a metal, as r²SCAN's do in TaSe₂, though a real gap may also be wider."]}, "run_times": {"this_property": ["r²SCAN single point with band energies, 2 runs (8 atoms, 392 k-points, spin-polarised): 23 s (bands at 1 k-point) and 37 s (bands at 58 k-points) on 4 vCPUs (AMD EPYC).", "r²SCAN single point with band energies, 5 runs (8 atoms, 392 k-points, spin-polarised): from 21 s (bands at 164 k-points) to 30 s (bands at 320 k-points) on 16 vCPUs (AMD EPYC), summing to 2.2 min.", "BoltzTraP2, band interpolation and Boltzmann transport (8 atoms, 12 bands, 721 irreducible k-points): 41 s on 4 vCPUs (Intel Xeon).", "Together these used 42 vCPU-minutes."]}}